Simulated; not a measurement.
{"material": "Mo on CdS(0001)", "family": "semiconductors under one contact", "design": {"semiconductor": "CdS", "face": "(0001)", "contact": "Mo"}, "name": "Mo on CdS(0001)", "semiconductor": "CdS", "semiconductor_face": "(0001)", "contact": "Mo", "contact_structure": "bcc", "contact_space_group": "Im-3m", "spin": "none, so any magnetic order is left out", "terminating_element": null, "segregated_element": null, "method": "Periodic cells of alternating semiconductor and contact, each with two interfaces and its own orientation of the contact, which takes the strain. The learned potential PET-MAD chose each cell's endings and arrangement. Our DFT code then relaxed all but the semiconductor's middle in r²SCAN (PAW, 480 eV). A barrier joins r²SCAN's Fermi level to the bulk's HSE06 band edges through the electrostatic potential in that middle, with spin–orbit coupling in the valence edge. It is the named face's, and the interface energy is the mean of that face's and the opposite one's. The interface energy is against the bulk semiconductor and the strained contact, whose strain energy is the learned potential's, at the chemical potentials given, which are in the middle of any range that is left free, and against the pure element for any added atoms. That with no reservoir has each cell at the potentials that favour it least, of those that the two crystals allow. A relaxation has settled once its forces are under 0.12 eV/Å and the next step promises under 0.03 eV, or once they are under 0.35 eV/Å and two steps have gained under 0.03 eV.", "check_against_measurements": {"summary": "The calculated electron barriers were compared with 84 published values, for cleanly laid metals and a few silicides on 16 semiconductors, and their difference between two semiconductors under one contact was 0.42 eV off (root mean square), or 0.38 eV without two partly finished cases. Diamond, SiC, GaN and ZnO were then set aside, as their barriers had been 0.6 to 1.2 eV off in separate checks of changing the contact, and on the other eleven it was 0.30 eV off, against 0.58 eV for predicting none, with barriers that were 0.16 eV too low on average, and nearly 0.4 eV on ZnS, ZnTe and CdTe. The difference between two contacts on one III–V crystal was worse than predicting none, and so was that between two nitrides or other such compounds on Si or Ge. On Ge, counting a later comparison, six of the seven contacts that were calculated under 0.35 eV measure 0.49 to 0.60. The ordered alloys, InAs, GaSb, AlSb, AlP, BP, BAs, BeTe, CdSe, the polar faces of CdS, compound contacts on any of these but Si and Ge, hole barriers, interface energies and the effect of changing the face are unchecked.", "properties": {"electron barrier": {"bar": "missed, with an error in a change of 0.42 eV, against a bar of 0.40 and 1.50 for predicting no change, once two partly finished cases are counted", "least_change_taken_as_resolved": "0.45 eV"}}, "failed": {"a barrier's change between two contacts on one III–V crystal": "an error in a change of 0.22 eV, against a bar of 0.40 and 0.17 for predicting no change", "a barrier's change between two nitrides or other such compounds on Si or Ge": "an error in a change of 0.36 eV, against a bar of 0.40 and 0.26 for predicting no change"}}, "notes": ["on this polar face the barrier is rough, as the potential's slope in the semiconductor's middle is followed in a straight line to the face", "every interface is clean and at 0 K; the search lets the outer 3 to 4 Å of each crystal mix, which for a reactive metal can take up most or all of the contact, as that may be only 11 Å thick", "the search is short and can miss the lowest arrangement, and the barriers have no image lowering or band bending", "the k-mesh is shifted to leave out the zone's centre, so states at a band's very edge aren't sampled; a negative barrier means that the Fermi level lies in the band, and its size is rough", "VASP supplied the band edges' small steps from the k-mesh to the true extrema, and the spin–orbit shift", "the search could add or remove outer atoms, so the element that meets the contact needn't be the one that usually ends this face"], "caution": "Some of these results are doubtful; see the notes after them.", "electron_barrier_eV": -0.06, "hole_barrier_eV": 2.22, "hse06_band_gap_eV": 2.16, "interface_energy_J_per_m2": 0.83, "interface_energy_with_no_reservoir_J_per_m2": 1.5, "values_are": "means over the cells", "cells_without_a_result": 0, "barrier_standard_error_eV": 0.08, "barrier_standard_error_is": "from the 0.14 eV by which such a contact's cells usually scatter", "chemical_potentials_against_the_elements_eV": {"Cd": -0.81, "S": -0.81, "Mo": 0.0}, "cells": [{"contact_face": "(110)", "contact_strains_percent": [6.4, 0.8], "area_angstrom2": 60.2, "formula": "Cd28Mo56S34", "electron_barrier_eV": -0.13, "hole_barrier_eV": 2.29, "interface_energy_J_per_m2": 0.73, "rough_electron_barrier_at_the_opposite_face_eV": 0.01, "k_mesh": [4, 4, 1], "largest_force_eV_per_angstrom": 0.084, "relaxation_settled": true, "thickest_mixed_layer_angstrom": 0.0, "contact_atoms": 56, "contact_atoms_over_3.6_angstrom_from_the_semiconductors": 40, "structure_from_the_learned_potential": {"lattice_angstrom": [[0.0, 7.223, 0.0], [-8.341, 0.0, 0.0], [-3.523, 1.206, 39.802]], "species": ["Mo", "Mo", "Mo", "Mo", "Mo", "Mo", "Mo", "Mo", "Mo", "Mo", "Mo", "Mo", "Mo", "Mo", "Mo", "Mo", "S", "S", "S", "S", "Cd", "Cd", "Cd", "Cd", "S", "S", "S", "S", "Cd", "Cd", "Cd", "Cd", "S", "S", "S", "S", "Cd", "Cd", "Cd", "Cd", "S", "S", "S", "S", "Cd", "Cd", "Cd", "Cd", "S", "S", "S", "S", "Cd", "Cd", "Cd", "Cd", "S", "S", "S", "S", "Cd", "Cd", "Cd", "Cd", "S", "S", "S", "S", "Cd", "Cd", "Cd", "Cd", "S", "S", "S", "S", "S", "S", "Mo", "Mo", "Mo", "Mo", "Mo", "Mo", "Mo", "Mo", "Mo", "Mo", "Mo", "Mo", "Mo", "Mo", "Mo", "Mo", "Mo", "Mo", "Mo", "Mo", "Mo", "Mo", "Mo", "Mo", "Mo", "Mo", "Mo", "Mo", "Mo", "Mo", "Mo", "Mo", "Mo", "Mo", "Mo", "Mo", "Mo", "Mo", "Mo", "Mo"], "cartesian_positions_angstrom": [[-0.838, 4.856, -15.927], [-6.066, 5.774, -15.907], [-3.978, 3.951, -15.907], [-8.17, 0.324, -15.898], [-1.879, 2.169, -15.896], [-5.013, 1.259, -15.888], [-7.122, 3.046, -15.889], [-2.923, 6.65, -15.892], [-1.422, 7.139, -13.793], [-4.564, 6.155, -13.786], [-3.428, 1.577, -13.756], [-5.446, 3.51, -13.754], [-2.335, 4.319, -13.741], [-6.572, 0.813, -13.741], [-7.606, 5.18, -13.712], [-0.292, 2.508, -13.714], [-5.199, 1.882, -12.062], [-6.336, 6.374, -12.052], [-1.04, 5.518, -12.046], [-4.021, 4.613, -12.046], [-2.021, 2.805, -11.315], [-3.285, 7.221, -11.299], [-7.218, 3.629, -11.287], [-8.285, 0.845, -11.273], [-6.34, 3.65, -8.918], [-4.094, 7.218, -8.91], [-2.137, 3.562, -8.89], [-8.318, 0.042, -8.865], [-6.222, 6.046, -8.059], [-4.248, 2.403, -8.05], [-2.038, 5.991, -8.032], [-0.046, 2.431, -7.976], [-6.256, 6.019, -5.5], [-8.341, 2.408, -5.5], [-2.085, 6.019, -5.5], [-4.17, 2.408, -5.5], [-4.17, 7.223, -4.666], [-6.256, 3.612, -4.666], [0.0, 0.0, -4.666], [-2.085, 3.612, -4.666], [-4.17, 7.223, -2.112], [-6.256, 3.612, -2.112], [0.0, 0.0, -2.112], [-2.085, 3.612, -2.112], [-6.256, 6.019, -1.277], [-8.341, 2.408, -1.277], [-2.085, 6.019, -1.277], [-4.17, 2.408, -1.277], [-6.256, 6.019, 1.277], [-8.341, 2.408, 1.277], [-2.085, 6.019, 1.277], [-4.17, 2.408, 1.277], [-4.17, 7.223, 2.112], [-6.256, 3.612, 2.112], [0.0, 0.0, 2.112], [-2.085, 3.612, 2.112], [-4.17, 7.223, 4.666], [-6.256, 3.612, 4.666], [0.0, 0.0, 4.666], [-2.085, 3.612, 4.666], [-6.256, 6.019, 5.5], [-8.341, 2.408, 5.5], [-2.085, 6.019, 5.5], [-4.17, 2.408, 5.5], [-6.329, 6.039, 8.042], [-2.08, 6.015, 8.046], [-4.143, 2.39, 8.086], [-8.323, 2.417, 8.111], [-4.197, 7.182, 8.733], [-6.227, 3.64, 8.823], [-2.069, 3.62, 8.84], [-0.055, 0.016, 9.017], [-4.457, 6.739, 11.282], [-1.571, 0.56, 11.331], [-6.87, 1.348, 11.328], [-7.715, 5.615, 11.319], [-5.353, 3.736, 11.398], [-2.197, 4.081, 11.447], [-2.744, 6.313, 12.89], [-5.843, 5.532, 12.889], [-8.107, 0.119, 12.927], [-5.024, 1.053, 12.99], [-6.939, 2.917, 13.076], [-1.783, 2.108, 13.107], [-0.584, 4.63, 13.116], [-3.814, 3.727, 13.188], [-6.444, 0.638, 15.132], [-3.306, 1.506, 15.152], [-4.342, 6.088, 15.163], [-1.241, 6.964, 15.189], [-0.214, 2.421, 15.21], [-7.456, 5.195, 15.228], [-5.432, 3.351, 15.233], [-2.27, 4.292, 15.281], [-6.969, 2.901, 17.366], [-8.033, 0.202, 17.375], [-0.707, 4.715, 17.373], [-1.772, 1.995, 17.357], [-2.812, 6.536, 17.356], [-3.839, 3.81, 17.376], [-4.906, 1.095, 17.36], [-5.925, 5.63, 17.353], [-0.203, 2.461, 19.552], [-1.239, 6.974, 19.541], [-2.284, 4.266, 19.542], [-3.331, 1.553, 19.548], [-4.366, 6.072, 19.552], [-5.417, 3.361, 19.547], [-6.457, 0.652, 19.539], [-7.491, 5.168, 19.55], [-1.765, 2.007, 21.72], [-2.813, 6.514, 21.724], [-3.843, 3.806, 21.736], [-4.895, 1.11, 21.736], [-5.927, 5.623, 21.72], [-6.971, 2.907, 21.722], [-8.03, 0.203, 21.724], [-0.717, 4.719, 21.73]]}, "structure_relaxed_in_r2scan": {"lattice_angstrom": [[0.0, 7.223, 0.0], [-8.341, 0.0, 0.0], [-3.529, 1.216, 39.779]], "species": ["Mo", "Mo", "Mo", "Mo", "Mo", "Mo", "Mo", "Mo", "Mo", "Mo", "Mo", "Mo", "Mo", "Mo", "Mo", "Mo", "S", "S", "S", "S", "Cd", "Cd", "Cd", "Cd", "S", "S", "S", "S", "Cd", "Cd", "Cd", "Cd", "S", "S", "S", "S", "Cd", "Cd", "Cd", "Cd", "S", "S", "S", "S", "Cd", "Cd", "Cd", "Cd", "S", "S", "S", "S", "Cd", "Cd", "Cd", "Cd", "S", "S", "S", "S", "Cd", "Cd", "Cd", "Cd", "S", "S", "S", "S", "Cd", "Cd", "Cd", "Cd", "S", "S", "S", "S", "S", "S", "Mo", "Mo", "Mo", "Mo", "Mo", "Mo", "Mo", "Mo", "Mo", "Mo", "Mo", "Mo", "Mo", "Mo", "Mo", "Mo", "Mo", "Mo", "Mo", "Mo", "Mo", "Mo", "Mo", "Mo", "Mo", "Mo", "Mo", "Mo", "Mo", "Mo", "Mo", "Mo", "Mo", "Mo", "Mo", "Mo", "Mo", "Mo", "Mo", "Mo"], "cartesian_positions_angstrom": [[-0.827, 4.844, -15.955], [-6.058, 5.771, -15.924], [-3.976, 3.909, -15.932], [-8.151, 0.284, -15.935], [-1.884, 2.16, -15.913], [-4.998, 1.24, -15.912], [-7.124, 3.027, -15.908], [-2.904, 6.637, -15.929], [-1.429, 7.144, -13.823], [-4.527, 6.171, -13.838], [-3.427, 1.58, -13.77], [-5.469, 3.516, -13.774], [-2.353, 4.374, -13.79], [-6.56, 0.874, -13.768], [-7.597, 5.204, -13.747], [-0.283, 2.507, -13.752], [-5.187, 1.912, -12.07], [-6.317, 6.407, -12.12], [-1.035, 5.535, -12.09], [-4.045, 4.634, -12.096], [-1.988, 2.821, -11.358], [-3.277, 7.236, -11.3], [-7.231, 3.61, -11.303], [-8.297, 0.85, -11.302], [-6.36, 3.636, -8.892], [-4.089, 7.21, -8.889], [-2.154, 3.556, -8.896], [-8.319, 0.031, -8.871], [-6.22, 6.038, -8.088], [-4.262, 2.403, -8.07], [-2.032, 5.975, -8.049], [-0.07, 2.42, -7.993], [-6.256, 6.019, -5.5], [-8.341, 2.408, -5.5], [-2.085, 6.019, -5.5], [-4.17, 2.408, -5.5], [-4.17, 7.223, -4.666], [-6.256, 3.612, -4.666], [0.0, 0.0, -4.666], [-2.085, 3.612, -4.666], [-4.17, 7.223, -2.112], [-6.256, 3.612, -2.112], [0.0, 0.0, -2.112], [-2.085, 3.612, -2.112], [-6.256, 6.019, -1.277], [-8.341, 2.408, -1.277], [-2.085, 6.019, -1.277], [-4.17, 2.408, -1.277], [-6.256, 6.019, 1.277], [-8.341, 2.408, 1.277], [-2.085, 6.019, 1.277], [-4.17, 2.408, 1.277], [-4.17, 7.223, 2.112], [-6.256, 3.612, 2.112], [0.0, 0.0, 2.112], [-2.085, 3.612, 2.112], [-4.17, 7.223, 4.666], [-6.256, 3.612, 4.666], [0.0, 0.0, 4.666], [-2.085, 3.612, 4.666], [-6.256, 6.019, 5.5], [-8.341, 2.408, 5.5], [-2.085, 6.019, 5.5], [-4.17, 2.408, 5.5], [-6.316, 6.029, 8.029], [-2.07, 6.02, 8.037], [-4.142, 2.398, 8.061], [-8.314, 2.406, 8.095], [-4.19, 7.192, 8.761], [-6.23, 3.629, 8.871], [-2.06, 3.616, 8.854], [-0.033, 0.008, 9.043], [-4.456, 6.749, 11.308], [-1.576, 0.579, 11.336], [-6.834, 1.377, 11.392], [-7.708, 5.654, 11.332], [-5.406, 3.786, 11.409], [-2.199, 4.074, 11.445], [-2.757, 6.336, 12.908], [-5.844, 5.574, 12.893], [-8.13, 0.128, 12.942], [-4.996, 1.03, 13.052], [-6.945, 2.956, 13.108], [-1.817, 2.096, 13.125], [-0.572, 4.632, 13.105], [-3.824, 3.737, 13.181], [-6.451, 0.599, 15.137], [-3.31, 1.472, 15.145], [-4.338, 6.058, 15.198], [-1.247, 6.948, 15.202], [-0.22, 2.394, 15.208], [-7.454, 5.194, 15.258], [-5.438, 3.348, 15.25], [-2.265, 4.28, 15.298], [-6.97, 2.883, 17.357], [-8.035, 0.203, 17.392], [-0.715, 4.7, 17.389], [-1.766, 1.996, 17.362], [-2.805, 6.546, 17.364], [-3.843, 3.798, 17.376], [-4.908, 1.086, 17.378], [-5.926, 5.626, 17.364], [-0.215, 2.461, 19.547], [-1.234, 6.974, 19.527], [-2.292, 4.264, 19.512], [-3.332, 1.556, 19.535], [-4.369, 6.072, 19.54], [-5.432, 3.356, 19.534], [-6.456, 0.656, 19.521], [-7.501, 5.164, 19.528], [-1.767, 2.011, 21.692], [-2.822, 6.5, 21.676], [-3.85, 3.803, 21.702], [-4.89, 1.122, 21.703], [-5.93, 5.626, 21.675], [-6.968, 2.904, 21.68], [-8.033, 0.191, 21.69], [-0.721, 4.722, 21.71]]}}, {"contact_face": "(110)", "contact_strains_percent": [2.9, -3.8], "area_angstrom2": 90.4, "formula": "Cd41Mo77S50", "electron_barrier_eV": -0.02, "hole_barrier_eV": 2.19, "interface_energy_J_per_m2": 0.81, "rough_electron_barrier_at_the_opposite_face_eV": 0.12, "k_mesh": [4, 4, 1], "largest_force_eV_per_angstrom": 0.089, "relaxation_settled": true, "thickest_mixed_layer_angstrom": 0.0, "contact_atoms": 77, "contact_atoms_over_3.6_angstrom_from_the_semiconductors": 51, "structure_from_the_learned_potential": {"lattice_angstrom": [[-8.341, 0.0, 0.0], [2.085, -10.835, 0.0], [1.03, -0.471, 38.17]], "species": ["Mo", "Mo", "Mo", "Mo", "Mo", "Mo", "Mo", "Mo", "Mo", "Mo", "Mo", "Mo", "Mo", "Mo", "Mo", "Mo", "Mo", "Mo", "Mo", "Mo", "Mo", "Mo", "Mo", "Mo", "Mo", "Mo", "S", "S", "S", "S", "S", "S", "Cd", "Cd", "Cd", "Cd", "Cd", "S", "S", "S", "S", "S", "S", "Cd", "Cd", "Cd", "Cd", "Cd", "Cd", "S", "S", "S", "S", "S", "S", "Cd", "Cd", "Cd", "Cd", "Cd", "Cd", "S", "S", "S", "S", "S", "S", "Cd", "Cd", "Cd", "Cd", "Cd", "Cd", "S", "S", "S", "S", "S", "S", "Cd", "Cd", "Cd", "Cd", "Cd", "Cd", "S", "S", "S", "S", "S", "S", "Cd", "Cd", "Cd", "Cd", "Cd", "Cd", "S", "S", "S", "S", "S", "S", "Cd", "Cd", "Cd", "Cd", "Cd", "Cd", "S", "S", "S", "S", "S", "S", "S", "S", "Mo", "Mo", "Mo", "Mo", "Mo", "Mo", "Mo", "Mo", "Mo", "Mo", "Mo", "Mo", "Mo", "Mo", "Mo", "Mo", "Mo", "Mo", "Mo", "Mo", "Mo", "Mo", "Mo", "Mo", "Mo", "Mo", "Mo", "Mo", "Mo", "Mo", "Mo", "Mo", "Mo", "Mo", "Mo", "Mo", "Mo", "Mo", "Mo", "Mo", "Mo", "Mo", "Mo", "Mo", "Mo", "Mo", "Mo", "Mo", "Mo", "Mo", "Mo"], "cartesian_positions_angstrom": [[-0.924, -0.977, -16.238], [-4.015, -1.832, -16.248], [-6.196, -0.134, -16.227], [-7.094, -2.679, -16.235], [-4.794, -4.332, -16.214], [-5.588, -6.833, -16.197], [0.466, -5.139, -16.207], [-1.745, -3.498, -16.202], [-1.069, -10.155, -16.18], [-2.551, -5.974, -16.181], [-3.299, -8.519, -16.168], [-6.358, -9.333, -16.152], [-0.283, -7.678, -16.145], [-5.559, -2.275, -14.129], [-2.38, -1.475, -14.11], [1.19, -7.163, -14.073], [-4.055, -6.452, -14.068], [-7.578, -0.637, -13.983], [-6.329, -4.732, -13.974], [-1.838, -8.017, -13.954], [-1.042, -5.536, -13.955], [-0.194, -3.068, -13.913], [-3.313, -3.907, -13.89], [-4.863, -8.881, -13.851], [-2.492, -10.655, -13.836], [0.48, -9.827, -13.778], [-3.981, -1.982, -12.356], [-0.879, -1.11, -12.289], [-4.267, -10.5, -12.156], [-4.688, -5.101, -12.182], [-6.55, -8.449, -12.161], [-1.204, -9.414, -12.108], [-0.234, -6.702, -11.462], [-6.926, -3.465, -11.442], [-1.67, -4.118, -11.444], [-3.676, -7.535, -11.437], [-4.419, -0.298, -10.535], [2.06, -10.799, -9.08], [-6.302, -3.546, -8.997], [-2.1, -3.611, -8.997], [-4.122, -7.246, -8.98], [0.05, -7.152, -8.964], [-4.18, -0.011, -8.223], [-4.196, -4.806, -8.1], [-6.234, -8.511, -8.076], [-1.888, -1.21, -8.025], [-0.014, -4.779, -8.023], [-2.01, -8.278, -8.014], [-6.526, -1.182, -7.977], [-6.256, -8.427, -5.5], [0.0, -4.816, -5.5], [-2.085, -8.427, -5.5], [-4.17, -4.816, -5.5], [-6.256, -1.204, -5.5], [-2.085, -1.204, -5.5], [-4.17, -7.223, -4.666], [-6.256, -3.612, -4.666], [0.0, -7.223, -4.666], [-2.085, -3.612, -4.666], [-2.085, -10.835, -4.666], [0.0, 0.0, -4.666], [-4.17, -7.223, -2.112], [-6.256, -3.612, -2.112], [0.0, -7.223, -2.112], [-2.085, -3.612, -2.112], [-2.085, -10.835, -2.112], [0.0, 0.0, -2.112], [-6.256, -8.427, -1.277], [0.0, -4.816, -1.277], [-2.085, -8.427, -1.277], [-4.17, -4.816, -1.277], [-6.256, -1.204, -1.277], [-2.085, -1.204, -1.277], [-6.256, -8.427, 1.277], [0.0, -4.816, 1.277], [-2.085, -8.427, 1.277], [-4.17, -4.816, 1.277], [-6.256, -1.204, 1.277], [-2.085, -1.204, 1.277], [-4.17, -7.223, 2.112], [-6.256, -3.612, 2.112], [0.0, -7.223, 2.112], [-2.085, -3.612, 2.112], [-2.085, -10.835, 2.112], [0.0, 0.0, 2.112], [-4.17, -7.223, 4.666], [-6.256, -3.612, 4.666], [0.0, -7.223, 4.666], [-2.085, -3.612, 4.666], [-2.085, -10.835, 4.666], [0.0, 0.0, 4.666], [-6.256, -8.427, 5.5], [0.0, -4.816, 5.5], [-2.085, -8.427, 5.5], [-4.17, -4.816, 5.5], [-6.256, -1.204, 5.5], [-2.085, -1.204, 5.5], [0.034, -4.781, 8.033], [-2.072, -8.373, 8.039], [-6.257, -8.488, 8.048], [-4.246, -4.83, 8.078], [-2.096, -1.288, 8.1], [-6.286, -1.157, 8.107], [0.04, -7.195, 8.714], [-2.075, -10.804, 8.73], [-4.206, -7.24, 8.859], [-2.109, -3.705, 8.847], [-6.277, -3.56, 8.957], [-0.063, -0.031, 8.974], [-7.696, -2.753, 11.184], [-4.1, -8.436, 11.22], [-2.039, -4.818, 11.236], [0.209, -7.019, 11.265], [-1.865, -10.494, 11.275], [-5.293, -5.178, 11.48], [1.392, -10.394, 11.509], [-3.719, -2.362, 12.222], [-1.486, -6.498, 12.91], [-2.412, -8.907, 12.932], [-0.62, -3.91, 12.932], [-6.064, -3.23, 12.962], [-5.188, -9.707, 13.007], [-7.037, -5.743, 13.011], [0.734, -8.442, 13.067], [0.147, -1.335, 13.065], [-2.461, -0.205, 13.066], [-5.226, -0.673, 13.082], [-4.591, -7.067, 13.086], [-3.512, -4.592, 13.088], [-0.792, -8.596, 15.185], [-6.108, -7.721, 15.196], [-7.471, -3.556, 15.201], [-4.422, -2.708, 15.183], [-3.06, -6.846, 15.214], [-0.023, -6.089, 15.216], [-1.396, -1.886, 15.221], [-6.743, -1.036, 15.236], [-3.844, -9.331, 15.244], [1.436, -10.26, 15.253], [-5.296, -5.166, 15.241], [-2.169, -4.37, 15.257], [-3.733, -0.212, 15.297], [-2.954, -2.297, 17.466], [-3.754, -4.786, 17.466], [-1.497, -6.48, 17.467], [-2.324, -8.954, 17.492], [-5.201, -0.629, 17.482], [-5.988, -3.12, 17.438], [-6.792, -5.637, 17.476], [-4.563, -7.286, 17.476], [-5.374, -9.786, 17.492], [0.092, -1.471, 17.458], [-0.701, -3.974, 17.474], [0.726, -8.137, 17.474], [-0.065, -10.634, 17.504], [-4.468, -2.717, 19.707], [-5.283, -5.212, 19.704], [-3.04, -6.879, 19.722], [-3.845, -9.375, 19.736], [-6.717, -1.04, 19.722], [-7.525, -3.544, 19.714], [0.014, -6.056, 19.734], [-6.09, -7.717, 19.734], [1.449, -10.209, 19.734], [-1.419, -1.881, 19.715], [-2.224, -4.382, 19.697], [-0.797, -8.546, 19.746], [-3.674, -0.211, 19.729]]}, "structure_relaxed_in_r2scan": {"lattice_angstrom": [[-8.341, 0.0, 0.0], [2.085, -10.835, 0.0], [1.032, -0.468, 38.198]], "species": ["Mo", "Mo", "Mo", "Mo", "Mo", "Mo", "Mo", "Mo", "Mo", "Mo", "Mo", "Mo", "Mo", "Mo", "Mo", "Mo", "Mo", "Mo", "Mo", "Mo", "Mo", "Mo", "Mo", "Mo", "Mo", "Mo", "S", "S", "S", "S", "S", "S", "Cd", "Cd", "Cd", "Cd", "Cd", "S", "S", "S", "S", "S", "S", "Cd", "Cd", "Cd", "Cd", "Cd", "Cd", "S", "S", "S", "S", "S", "S", "Cd", "Cd", "Cd", "Cd", "Cd", "Cd", "S", "S", "S", "S", "S", "S", "Cd", "Cd", "Cd", "Cd", "Cd", "Cd", "S", "S", "S", "S", "S", "S", "Cd", "Cd", "Cd", "Cd", "Cd", "Cd", "S", "S", "S", "S", "S", "S", "Cd", "Cd", "Cd", "Cd", "Cd", "Cd", "S", "S", "S", "S", "S", "S", "Cd", "Cd", "Cd", "Cd", "Cd", "Cd", "S", "S", "S", "S", "S", "S", "S", "S", "Mo", "Mo", "Mo", "Mo", "Mo", "Mo", "Mo", "Mo", "Mo", "Mo", "Mo", "Mo", "Mo", "Mo", "Mo", "Mo", "Mo", "Mo", "Mo", "Mo", "Mo", "Mo", "Mo", "Mo", "Mo", "Mo", "Mo", "Mo", "Mo", "Mo", "Mo", "Mo", "Mo", "Mo", "Mo", "Mo", "Mo", "Mo", "Mo", "Mo", "Mo", "Mo", "Mo", "Mo", "Mo", "Mo", "Mo", "Mo", "Mo", "Mo", "Mo"], "cartesian_positions_angstrom": [[-0.919, -0.971, -16.26], [-4.014, -1.83, -16.284], [-6.2, -0.139, -16.255], [-7.094, -2.672, -16.248], [-4.799, -4.333, -16.234], [-5.586, -6.826, -16.216], [0.471, -5.14, -16.239], [-1.754, -3.477, -16.219], [-1.066, -10.164, -16.196], [-2.539, -5.967, -16.193], [-3.286, -8.536, -16.148], [-6.341, -9.35, -16.16], [-0.271, -7.699, -16.157], [-5.521, -2.261, -14.187], [-2.398, -1.475, -14.12], [1.196, -7.136, -14.086], [-4.063, -6.454, -14.07], [-7.592, -0.624, -14.012], [-6.29, -4.757, -13.974], [-1.816, -7.996, -13.978], [-1.055, -5.536, -13.963], [-0.167, -3.071, -13.929], [-3.32, -3.929, -13.944], [-4.908, -8.857, -13.884], [-2.5, -10.666, -13.827], [0.467, -9.806, -13.793], [-4.014, -2.003, -12.34], [-0.883, -1.158, -12.315], [-4.3, -10.468, -12.184], [-4.68, -5.114, -12.166], [-6.571, -8.44, -12.182], [-1.213, -9.399, -12.116], [-0.272, -6.683, -11.467], [-6.946, -3.448, -11.488], [-1.686, -4.081, -11.479], [-3.643, -7.552, -11.462], [-4.436, -0.284, -10.575], [2.073, -10.809, -9.068], [-6.3, -3.544, -9.008], [-2.096, -3.613, -8.993], [-4.109, -7.254, -8.98], [0.068, -7.15, -8.958], [-4.172, -0.004, -8.253], [-4.201, -4.804, -8.127], [-6.223, -8.508, -8.101], [-1.894, -1.218, -8.047], [-0.01, -4.772, -8.038], [-1.996, -8.273, -8.022], [-6.494, -1.19, -7.993], [-6.256, -8.427, -5.5], [0.0, -4.816, -5.5], [-2.085, -8.427, -5.5], [-4.17, -4.816, -5.5], [-6.256, -1.204, -5.5], [-2.085, -1.204, -5.5], [-4.17, -7.223, -4.666], [-6.256, -3.612, -4.666], [0.0, -7.223, -4.666], [-2.085, -3.612, -4.666], [-2.085, -10.835, -4.666], [0.0, 0.0, -4.666], [-4.17, -7.223, -2.112], [-6.256, -3.612, -2.112], [0.0, -7.223, -2.112], [-2.085, -3.612, -2.112], [-2.085, -10.835, -2.112], [0.0, 0.0, -2.112], [-6.256, -8.427, -1.277], [0.0, -4.816, -1.277], [-2.085, -8.427, -1.277], [-4.17, -4.816, -1.277], [-6.256, -1.204, -1.277], [-2.085, -1.204, -1.277], [-6.256, -8.427, 1.277], [0.0, -4.816, 1.277], [-2.085, -8.427, 1.277], [-4.17, -4.816, 1.277], [-6.256, -1.204, 1.277], [-2.085, -1.204, 1.277], [-4.17, -7.223, 2.112], [-6.256, -3.612, 2.112], [0.0, -7.223, 2.112], [-2.085, -3.612, 2.112], [-2.085, -10.835, 2.112], [0.0, 0.0, 2.112], [-4.17, -7.223, 4.666], [-6.256, -3.612, 4.666], [0.0, -7.223, 4.666], [-2.085, -3.612, 4.666], [-2.085, -10.835, 4.666], [0.0, 0.0, 4.666], [-6.256, -8.427, 5.5], [0.0, -4.816, 5.5], [-2.085, -8.427, 5.5], [-4.17, -4.816, 5.5], [-6.256, -1.204, 5.5], [-2.085, -1.204, 5.5], [0.032, -4.782, 8.025], [-2.086, -8.379, 8.016], [-6.24, -8.476, 8.038], [-4.235, -4.81, 8.071], [-2.089, -1.267, 8.079], [-6.299, -1.194, 8.093], [0.029, -7.207, 8.705], [-2.097, -10.824, 8.718], [-4.194, -7.208, 8.885], [-2.097, -3.671, 8.886], [-6.276, -3.596, 9.038], [-0.047, -0.02, 8.985], [-7.695, -2.768, 11.22], [-4.102, -8.396, 11.236], [-2.024, -4.843, 11.24], [0.23, -7.035, 11.265], [-1.875, -10.43, 11.236], [-5.292, -5.176, 11.528], [1.409, -10.413, 11.519], [-3.721, -2.37, 12.068], [-1.468, -6.516, 12.934], [-2.406, -8.885, 12.952], [-0.64, -3.909, 12.965], [-6.013, -3.235, 12.996], [-5.176, -9.689, 13.032], [-7.054, -5.75, 13.046], [0.752, -8.457, 13.073], [0.203, -1.312, 13.078], [-2.5, -0.16, 13.039], [-5.143, -0.677, 13.104], [-4.612, -7.054, 13.115], [-3.487, -4.569, 13.098], [-0.781, -8.607, 15.208], [-6.097, -7.725, 15.19], [-7.49, -3.556, 15.247], [-4.452, -2.734, 15.242], [-3.052, -6.843, 15.237], [-0.026, -6.07, 15.24], [-1.388, -1.899, 15.178], [-6.724, -1.047, 15.239], [-3.836, -9.345, 15.263], [1.451, -10.258, 15.29], [-5.301, -5.179, 15.296], [-2.198, -4.377, 15.302], [-3.711, -0.224, 15.303], [-2.958, -2.287, 17.486], [-3.756, -4.802, 17.494], [-1.502, -6.484, 17.484], [-2.323, -8.952, 17.502], [-5.205, -0.622, 17.518], [-5.995, -3.118, 17.462], [-6.795, -5.648, 17.496], [-4.559, -7.297, 17.492], [-5.365, -9.79, 17.491], [0.082, -1.472, 17.466], [-0.699, -3.977, 17.495], [0.723, -8.124, 17.475], [-0.057, -10.634, 17.507], [-4.466, -2.717, 19.72], [-5.287, -5.211, 19.719], [-3.024, -6.884, 19.753], [-3.834, -9.369, 19.741], [-6.723, -1.037, 19.721], [-7.53, -3.543, 19.717], [0.022, -6.063, 19.754], [-6.08, -7.719, 19.758], [1.452, -10.204, 19.724], [-1.424, -1.883, 19.729], [-2.225, -4.379, 19.718], [-0.788, -8.55, 19.753], [-3.686, -0.199, 19.743]]}}, {"contact_face": "(211)", "contact_strains_percent": [6.1, 0.0], "area_angstrom2": 90.4, "formula": "Cd41Mo67S51", "electron_barrier_eV": -0.02, "hole_barrier_eV": 2.19, "interface_energy_J_per_m2": 0.95, "rough_electron_barrier_at_the_opposite_face_eV": 0.38, "k_mesh": [4, 2, 1], "largest_force_eV_per_angstrom": 0.09, "relaxation_settled": true, "thickest_mixed_layer_angstrom": 0.1, "contact_atoms": 67, "contact_atoms_over_3.6_angstrom_from_the_semiconductors": 38, "structure_from_the_learned_potential": {"lattice_angstrom": [[0.0, 7.223, 0.0], [-12.511, 0.0, 0.0], [-4.241, 2.617, 37.146]], "species": ["Mo", "Mo", "Mo", "Mo", "Mo", "Mo", "Mo", "Mo", "Mo", "Mo", "Mo", "Mo", "Mo", "Mo", "Mo", "Mo", "Mo", "Mo", "Mo", "Mo", "Mo", "S", "S", "S", "S", "S", "S", "S", "Cd", "Cd", "Cd", "Cd", "Cd", "S", "S", "S", "S", "S", "S", "Cd", "Cd", "Cd", "Cd", "Cd", "Cd", "S", "S", "S", "S", "S", "S", "Cd", "Cd", "Cd", "Cd", "Cd", "Cd", "S", "S", "S", "S", "S", "S", "Cd", "Cd", "Cd", "Cd", "Cd", "Cd", "S", "S", "S", "S", "S", "S", "Cd", "Cd", "Cd", "Cd", "Cd", "Cd", "S", "S", "S", "S", "S", "S", "Cd", "Cd", "Cd", "Cd", "Cd", "Cd", "S", "S", "S", "S", "S", "S", "Cd", "Cd", "Cd", "Cd", "Cd", "Cd", "S", "S", "S", "S", "S", "S", "S", "S", "Mo", "Mo", "Mo", "Mo", "Mo", "Mo", "Mo", "Mo", "Mo", "Mo", "Mo", "Mo", "Mo", "Mo", "Mo", "Mo", "Mo", "Mo", "Mo", "Mo", "Mo", "Mo", "Mo", "Mo", "Mo", "Mo", "Mo", "Mo", "Mo", "Mo", "Mo", "Mo", "Mo", "Mo", "Mo", "Mo", "Mo", "Mo", "Mo", "Mo", "Mo", "Mo", "Mo", "Mo", "Mo", "Mo"], "cartesian_positions_angstrom": [[-3.004, 6.799, -16.334], [-4.785, 1.604, -16.316], [-10.109, 0.524, -16.256], [-6.565, 3.644, -16.257], [-1.208, 4.72, -16.238], [-8.33, 5.688, -16.233], [-11.927, 2.63, -16.212], [-10.746, 4.737, -14.963], [-1.766, 1.817, -14.987], [-3.535, 3.976, -15.013], [-5.352, 5.921, -14.966], [-7.073, 0.685, -14.902], [-0.108, 6.99, -14.907], [-8.925, 2.77, -14.873], [-9.605, 6.983, -13.903], [-5.903, 3.172, -13.893], [-4.17, 1.044, -13.92], [-2.542, 6.316, -13.846], [-11.426, 2.0, -13.801], [-7.857, 5.063, -13.736], [-0.832, 4.173, -13.572], [-2.852, 2.839, -12.967], [-11.582, 5.893, -12.945], [-9.352, 1.783, -12.646], [-5.651, 5.224, -12.645], [-6.211, 1.192, -12.553], [-12.303, 2.881, -11.765], [-1.898, 5.546, -11.728], [-0.472, 0.462, -11.316], [-8.206, 6.674, -11.344], [-4.077, 7.037, -11.297], [-9.96, 4.194, -11.325], [-7.197, 3.466, -11.22], [-2.106, 3.576, -8.994], [-0.008, 0.061, -8.874], [-8.301, 0.019, -8.929], [-6.262, 3.56, -8.913], [-4.167, 7.189, -8.857], [-10.399, 3.683, -8.841], [-2.039, 5.88, -8.057], [-0.079, 2.505, -8.051], [-4.063, 2.418, -8.047], [-6.26, 5.97, -8.037], [-10.43, 6.088, -8.033], [-8.365, 2.437, -8.007], [-10.426, 6.019, -5.5], [-12.511, 2.408, -5.5], [-6.256, 6.019, -5.5], [-8.341, 2.408, -5.5], [-2.085, 6.019, -5.5], [-4.17, 2.408, -5.5], [-8.341, 0.0, -4.666], [-10.426, 3.612, -4.666], [-4.17, 0.0, -4.666], [-6.256, 3.612, -4.666], [0.0, 0.0, -4.666], [-2.085, 3.612, -4.666], [-8.341, 0.0, -2.112], [-10.426, 3.612, -2.112], [-4.17, 0.0, -2.112], [-6.256, 3.612, -2.112], [0.0, 0.0, -2.112], [-2.085, 3.612, -2.112], [-10.426, 6.019, -1.277], [-12.511, 2.408, -1.277], [-6.256, 6.019, -1.277], [-8.341, 2.408, -1.277], [-2.085, 6.019, -1.277], [-4.17, 2.408, -1.277], [-10.426, 6.019, 1.277], [-12.511, 2.408, 1.277], [-6.256, 6.019, 1.277], [-8.341, 2.408, 1.277], [-2.085, 6.019, 1.277], [-4.17, 2.408, 1.277], [-8.341, 0.0, 2.112], [-10.426, 3.612, 2.112], [-4.17, 0.0, 2.112], [-6.256, 3.612, 2.112], [0.0, 0.0, 2.112], [-2.085, 3.612, 2.112], [-8.341, 0.0, 4.666], [-10.426, 3.612, 4.666], [-4.17, 0.0, 4.666], [-6.256, 3.612, 4.666], [0.0, 0.0, 4.666], [-2.085, 3.612, 4.666], [-10.426, 6.019, 5.5], [-12.511, 2.408, 5.5], [-6.256, 6.019, 5.5], [-8.341, 2.408, 5.5], [-2.085, 6.019, 5.5], [-4.17, 2.408, 5.5], [-10.375, 6.082, 8.028], [-6.303, 6.034, 8.043], [-4.144, 2.365, 8.049], [-8.368, 2.295, 8.072], [-2.056, 6.109, 8.088], [-12.441, 2.471, 8.157], [-6.303, 3.609, 8.64], [-2.081, 3.657, 8.677], [-10.302, 3.713, 8.844], [-4.211, 7.183, 8.881], [-12.441, 0.029, 8.857], [-8.318, 7.199, 9.211], [-8.633, 4.839, 10.925], [-5.985, 2.858, 11.118], [-2.566, 4.127, 11.265], [-4.762, 6.359, 11.343], [-11.501, -0.02, 11.359], [-2.032, 0.87, 11.954], [-9.132, 1.936, 12.112], [-11.884, 3.889, 12.201], [-8.629, 6.85, 12.142], [-0.95, 5.831, 12.196], [-6.56, 5.012, 12.155], [-4.01, 2.212, 12.252], [-3.68, 5.12, 13.203], [-7.001, 2.153, 13.233], [-1.611, 3.191, 13.264], [-9.095, 4.093, 13.259], [-12.47, 1.031, 13.355], [-10.906, 6.024, 13.407], [-5.513, 0.025, 13.407], [-2.494, 0.278, 14.367], [-9.638, 1.289, 14.455], [-7.849, 6.413, 14.536], [-6.046, 4.371, 14.564], [-11.437, 3.308, 14.632], [-4.236, 2.344, 14.657], [-0.743, 5.43, 14.668], [-6.652, 1.462, 15.827], [-8.41, 3.502, 15.769], [-10.205, 5.551, 15.84], [-1.262, 2.477, 15.854], [-11.996, 0.407, 15.816], [-3.046, 4.552, 15.801], [-4.833, 6.609, 15.823], [-9.009, 0.598, 17.06], [-10.79, 2.631, 17.094], [-0.075, 4.7, 17.162], [-3.626, 1.593, 17.112], [-1.885, 6.793, 17.111], [-5.446, 3.702, 17.134], [-7.218, 5.754, 17.083], [-11.409, 6.949, 18.355], [-0.676, 1.777, 18.358], [-2.467, 3.862, 18.371], [-6.018, 0.765, 18.356], [-4.239, 5.927, 18.366], [-7.825, 2.845, 18.333], [-9.594, 4.894, 18.338], [-1.269, 6.087, 19.666], [-3.059, 0.922, 19.7], [-4.84, 3.025, 19.638], [-8.427, 7.164, 19.602], [-6.61, 5.103, 19.666], [-10.228, 1.967, 19.634], [-11.995, 4.024, 19.68]]}, "structure_relaxed_in_r2scan": {"lattice_angstrom": [[0.0, 7.223, 0.0], [-12.511, 0.0, 0.0], [-4.282, 2.625, 37.117]], "species": ["Mo", "Mo", "Mo", "Mo", "Mo", "Mo", "Mo", "Mo", "Mo", "Mo", "Mo", "Mo", "Mo", "Mo", "Mo", "Mo", "Mo", "Mo", "Mo", "Mo", "Mo", "S", "S", "S", "S", "S", "S", "S", "Cd", "Cd", "Cd", "Cd", "Cd", "S", "S", "S", "S", "S", "S", "Cd", "Cd", "Cd", "Cd", "Cd", "Cd", "S", "S", "S", "S", "S", "S", "Cd", "Cd", "Cd", "Cd", "Cd", "Cd", "S", "S", "S", "S", "S", "S", "Cd", "Cd", "Cd", "Cd", "Cd", "Cd", "S", "S", "S", "S", "S", "S", "Cd", "Cd", "Cd", "Cd", "Cd", "Cd", "S", "S", "S", "S", "S", "S", "Cd", "Cd", "Cd", "Cd", "Cd", "Cd", "S", "S", "S", "S", "S", "S", "Cd", "Cd", "Cd", "Cd", "Cd", "Cd", "S", "S", "S", "S", "S", "S", "S", "S", "Mo", "Mo", "Mo", "Mo", "Mo", "Mo", "Mo", "Mo", "Mo", "Mo", "Mo", "Mo", "Mo", "Mo", "Mo", "Mo", "Mo", "Mo", "Mo", "Mo", "Mo", "Mo", "Mo", "Mo", "Mo", "Mo", "Mo", "Mo", "Mo", "Mo", "Mo", "Mo", "Mo", "Mo", "Mo", "Mo", "Mo", "Mo", "Mo", "Mo", "Mo", "Mo", "Mo", "Mo", "Mo", "Mo"], "cartesian_positions_angstrom": [[-2.987, 6.798, -16.326], [-4.8, 1.599, -16.312], [-10.12, 0.536, -16.262], [-6.558, 3.652, -16.249], [-1.206, 4.738, -16.259], [-8.333, 5.692, -16.227], [-11.953, 2.653, -16.212], [-10.754, 4.742, -14.982], [-1.785, 1.801, -14.994], [-3.53, 3.941, -15.012], [-5.364, 5.894, -14.943], [-7.036, 0.732, -14.892], [-0.103, 6.972, -14.893], [-8.953, 2.776, -14.834], [-9.633, 6.976, -13.894], [-5.926, 3.176, -13.892], [-4.14, 1.046, -13.906], [-2.556, 6.286, -13.827], [-11.449, 1.994, -13.798], [-7.862, 5.066, -13.749], [-0.816, 4.119, -13.603], [-2.824, 2.818, -12.949], [-11.591, 5.821, -12.927], [-9.383, 1.74, -12.62], [-5.68, 5.227, -12.608], [-6.214, 1.213, -12.528], [-12.307, 2.86, -11.754], [-1.906, 5.481, -11.732], [-0.571, 0.452, -11.423], [-8.179, 6.685, -11.365], [-4.021, 7.085, -11.301], [-9.884, 4.201, -11.398], [-7.174, 3.459, -11.206], [-2.092, 3.579, -8.974], [-0.012, 0.06, -8.932], [-8.309, 0.025, -8.923], [-6.245, 3.561, -8.883], [-4.163, 7.187, -8.842], [-10.396, 3.687, -8.871], [-2.023, 5.899, -8.072], [-0.047, 2.489, -8.078], [-4.058, 2.416, -8.056], [-6.267, 5.979, -8.042], [-10.444, 6.083, -8.053], [-8.368, 2.447, -8.02], [-10.426, 6.019, -5.5], [-12.511, 2.408, -5.5], [-6.256, 6.019, -5.5], [-8.341, 2.408, -5.5], [-2.085, 6.019, -5.5], [-4.17, 2.408, -5.5], [-8.341, 0.0, -4.666], [-10.426, 3.612, -4.666], [-4.17, 0.0, -4.666], [-6.256, 3.612, -4.666], [0.0, 0.0, -4.666], [-2.085, 3.612, -4.666], [-8.341, 0.0, -2.112], [-10.426, 3.612, -2.112], [-4.17, 0.0, -2.112], [-6.256, 3.612, -2.112], [0.0, 0.0, -2.112], [-2.085, 3.612, -2.112], [-10.426, 6.019, -1.277], [-12.511, 2.408, -1.277], [-6.256, 6.019, -1.277], [-8.341, 2.408, -1.277], [-2.085, 6.019, -1.277], [-4.17, 2.408, -1.277], [-10.426, 6.019, 1.277], [-12.511, 2.408, 1.277], [-6.256, 6.019, 1.277], [-8.341, 2.408, 1.277], [-2.085, 6.019, 1.277], [-4.17, 2.408, 1.277], [-8.341, 0.0, 2.112], [-10.426, 3.612, 2.112], [-4.17, 0.0, 2.112], [-6.256, 3.612, 2.112], [0.0, 0.0, 2.112], [-2.085, 3.612, 2.112], [-8.341, 0.0, 4.666], [-10.426, 3.612, 4.666], [-4.17, 0.0, 4.666], [-6.256, 3.612, 4.666], [0.0, 0.0, 4.666], [-2.085, 3.612, 4.666], [-10.426, 6.019, 5.5], [-12.511, 2.408, 5.5], [-6.256, 6.019, 5.5], [-8.341, 2.408, 5.5], [-2.085, 6.019, 5.5], [-4.17, 2.408, 5.5], [-10.366, 6.115, 8.019], [-6.311, 6.063, 8.028], [-4.141, 2.37, 8.042], [-8.364, 2.334, 8.05], [-2.061, 6.109, 8.061], [-12.433, 2.472, 8.139], [-6.297, 3.644, 8.656], [-2.068, 3.652, 8.691], [-10.302, 3.749, 8.827], [-4.213, 7.184, 8.902], [-12.454, 0.016, 8.879], [-8.314, 7.257, 9.271], [-8.635, 4.832, 10.969], [-6.02, 2.823, 11.107], [-2.509, 4.136, 11.249], [-4.747, 6.327, 11.35], [-11.528, 0.019, 11.338], [-2.067, 0.89, 12.06], [-9.154, 1.929, 12.214], [-11.86, 3.94, 12.251], [-8.57, 6.867, 12.148], [-0.959, 5.869, 12.254], [-6.546, 4.992, 12.179], [-4.05, 2.27, 12.276], [-3.645, 5.072, 13.207], [-7.008, 2.101, 13.253], [-1.631, 3.204, 13.275], [-9.079, 4.097, 13.273], [-12.464, 1.038, 13.386], [-10.907, 6.093, 13.403], [-5.555, -0.001, 13.39], [-2.458, 0.244, 14.428], [-9.622, 1.273, 14.523], [-7.838, 6.393, 14.568], [-6.045, 4.331, 14.566], [-11.42, 3.317, 14.654], [-4.23, 2.321, 14.668], [-0.701, 5.395, 14.706], [-6.654, 1.417, 15.845], [-8.4, 3.476, 15.801], [-10.201, 5.527, 15.87], [-1.275, 2.433, 15.893], [-11.977, 0.411, 15.838], [-3.015, 4.525, 15.816], [-4.816, 6.59, 15.801], [-9.012, 0.58, 17.098], [-10.806, 2.62, 17.122], [-0.074, 4.715, 17.162], [-3.635, 1.576, 17.111], [-1.899, 6.767, 17.131], [-5.434, 3.694, 17.12], [-7.239, 5.73, 17.07], [-11.428, 6.933, 18.363], [-0.692, 1.781, 18.359], [-2.495, 3.857, 18.378], [-6.03, 0.753, 18.337], [-4.264, 5.906, 18.342], [-7.841, 2.83, 18.324], [-9.605, 4.896, 18.335], [-1.304, 6.099, 19.648], [-3.105, 0.951, 19.691], [-4.885, 3.04, 19.61], [-8.466, 7.17, 19.591], [-6.653, 5.113, 19.638], [-10.255, 1.993, 19.626], [-12.047, 4.016, 19.672]]}}], "notes_on_the_results": {"notes": ["in cells 1, 2 and 3 the two interfaces together are rich in the semiconductor's anions, as the search could choose among a face's endings and add atoms; a real contact with fewer to draw on could have another barrier", "at electron barriers under 0.18 eV the Fermi level is inside r²SCAN's own conduction band, whose electrons may hold the barrier up", "the search could add or remove atoms at the chemical potentials given, as if from a reservoir, and the interface energy includes what that gained; had the two crystals been their only source, with pure elements left over, the same cells would give 1.50 J/m², or less if those elements reacted in turn", "the calculated gap is 0.2 to 0.4 eV narrower than the measured one"]}, "run_times": ["structure search with the learned potential PET-MAD, 5 runs (115 to 171 atoms): 527 to 671 s each on 16 vCPUs (AMD EPYC, Intel Xeon).", "r²SCAN relaxation in our DFT code, 3 runs (118 to 168 atoms): 129 to 560 s each on 16 vCPUs (AMD EPYC, Intel Xeon).", "r²SCAN single point in our DFT code (118 atoms): 1,276 s on 16 vCPUs (Intel Xeon).", "r²SCAN single point in our DFT code (168 atoms): 288 s on 60 vCPUs (AMD EPYC).", "r²SCAN single point in our DFT code (159 atoms): 173 s on 16 vCPUs (AMD EPYC)."]}